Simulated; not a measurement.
{"formula": "Y2S3", "space_group": "P2_1/m", "property": "relaxed structure and ground state", "method": {"name": "r²SCAN+rVV10", "program": "dft", "in_general": "The crystal is relaxed with density functional theory in a plane-wave PAW code, using r²SCAN+rVV10, with spin. That is r²SCAN, a meta-GGA functional, with the nonlocal rVV10 term for dispersion forces. DFT starts from a learned potential's guess (PET-MAD or PET-OMat) where that lies near the starting structure, and from the starting structure too where the guess goes far. A few collinear magnetic orders are tried wherever a moment survives, and the relaxation keeps the starting symmetry unless such an order lowers it. All this is at 0 K, for perfectly ordered crystals, without zero-point energy, spin–orbit coupling or a Hubbard U."}, "structure": {"cell": {"a": 10.172, "b": 4.014, "c": 17.57, "beta": 98.66}, "sites": [["Y", "2e", 0.0137, 0.25, 0.1016], ["Y", "2e", 0.311, 0.25, 0.4794], ["Y", "2e", 0.3125, 0.25, 0.7796], ["Y", "2e", 0.3756, 0.25, 0.0698], ["Y", "2e", 0.67, 0.25, 0.7188], ["Y", "2e", 0.9508, 0.25, 0.385], ["S", "2e", 0.1325, 0.25, 0.9682], ["S", "2e", 0.1803, 0.25, 0.3173], ["S", "2e", 0.2321, 0.25, 0.627], ["S", "2e", 0.4475, 0.25, 0.9248], ["S", "2e", 0.4932, 0.25, 0.2322], ["S", "2e", 0.5484, 0.25, 0.576], ["S", "2e", 0.789, 0.25, 0.8694], ["S", "2e", 0.8626, 0.25, 0.2182], ["S", "2e", 0.8847, 0.25, 0.5332]], "relaxed_in": "r²SCAN+rVV10", "starting_structure": "a measured one from the Crystallography Open Database", "before_relaxation": {"space_group": "P2_1/m", "cell": {"a": 10.174, "b": 4.011, "c": 17.523, "beta": 98.6}, "sites": [["Y", "2e", 0.0132, 0.25, 0.102], ["Y", "2e", 0.3111, 0.25, 0.4797], ["Y", "2e", 0.3131, 0.25, 0.7798], ["Y", "2e", 0.375, 0.25, 0.0699], ["Y", "2e", 0.6711, 0.25, 0.719], ["Y", "2e", 0.9507, 0.25, 0.3847], ["S", "2e", 0.1337, 0.25, 0.9683], ["S", "2e", 0.1794, 0.25, 0.3155], ["S", "2e", 0.2326, 0.25, 0.6269], ["S", "2e", 0.4486, 0.25, 0.9243], ["S", "2e", 0.4923, 0.25, 0.232], ["S", "2e", 0.5495, 0.25, 0.5758], ["S", "2e", 0.7891, 0.25, 0.8698], ["S", "2e", 0.8629, 0.25, 0.2183], ["S", "2e", 0.8847, 0.25, 0.5333]]}}, "values": {"volume_Å3_per_atom": 23.64, "density_g_per_cm3": 3.85, "formation_energy_eV_per_atom": -2.417, "cohesive_energy_eV_per_atom": 6.0, "band_gap_eV": 1.82, "least_direct_gap_eV": 1.82, "magnetic_order": "none"}, "measured": ["Measured at 293 K: a = 10.174 Å, b = 4.011 Å, c = 17.523 Å and β = 98.60° (European Journal of Solid State and Inorganic Chemistry 29, 1015, 1992; COD 4030479). The relaxed volume is 0.3% larger. In the measured cell, the relaxed fractional coordinates put every atom within 0.04 Å of its measured place."], "notes_on_the_results": {"notes": ["Relaxed Y₂S₃: space group P2_1/m, 30 atoms in the primitive cell, 23.64 Å³ per atom, 3.85 g/cm³", "Neighbours: Y1 and Y3 have 6 S at 2.68 to 2.85 Å [YS₆ octahedron, angles 77 to 109°]. Y2, Y4 and Y6 have 7 S at 2.69 to 2.96 Å. Y5 has 6 S at 2.63 to 2.82 Å [YS₆ octahedron, angles 84 to 98°]. S1, S2, S3 and S8 have 4 Y at 2.65 to 2.96 Å. S4 and S6 have 4 Y at 2.63 to 2.75 Å. S5 and S7 have 5 Y at 2.74 to 2.92 Å. S9 has 5 Y (1 at 2.79, 2 at 2.81 and 2 at 2.86 Å). The shortest Y–Y distance is 3.79 Å.", "Formation energy: −2.417 eV per atom, from hcp Y (space group P6_3/mmc, ferromagnetic in r²SCAN+rVV10, unlike the real metal; the moments lower it by about 40 meV per atom) and orthorhombic S₈ (space group Fddd).", "Magnetism: no moments survive from a start with parallel spins.", "Band gap (r²SCAN+rVV10): 1.82 eV, direct, at Γ."]}, "run_times": {"this_calculation": ["r²SCAN+rVV10 single point, 2 runs (30 atoms): 10 s (60 k-points) and 12 s (16 k-points, spin-polarised) on 16 vCPUs (AMD EPYC).", "r²SCAN+rVV10 relaxation (30 atoms, 16 k-points, 5 steps): 13 s on 16 vCPUs (AMD EPYC).", "r²SCAN+rVV10 single point with band energies, 2 runs (30 atoms, 16 k-points): 7 s (bands at 5 k-points) and 14 s (bands at 52 k-points) on 16 vCPUs (AMD EPYC).", "Together these used 15 vCPU-minutes."]}}